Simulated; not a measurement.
{"formula": "Mg3Mo2Al18", "space_group": "Fd-3m", "property": "optical response and colour of a metal", "method": {"name": "r²SCAN", "program": "dft", "known_error": "In our tests on 21 metals, its reflectance near 633 nm missed the measured one by 4 percentage points in the median, but by 19 to 28 in copper, TiN and AuAl₂, and in an earlier test by 38 in VN."}, "notes": ["The spectrum is that of independent particles, without local fields or spin–orbit coupling. The free electrons' damping isn't calculated, but taken as 0.1 eV. The transitions between bands are smeared by 0.1 eV, and their lifetimes, which would smooth peaks and dips, are left out.", "A reflectance is a flat surface's at normal incidence, and the colour is that of its mirror reflection in daylight. They and ε are means over polarisations. The film is free-standing and has that mean ε, and the sunlight is AM1.5G. The sphere is far smaller than the wavelength, and a value for a range is a mean over photon energy. The dip is the lowest clear local minimum from 390 to 750 nm, and its place is only rough.", "The lowest plasmon is taken as the first energy at which ε₁ rises through zero with an ε₂ under 2, or under 5 if that zero is sharp. The strongest peak of energy loss can lie far higher. Over 8 eV ε₁ often grazes zero, so the plasmon can be many eV wide, and another zero could have counted. Its energy hasn't been tested against measurement."], "structure": {"origin_choice": 2, "cell": {"a": 14.565}, "sites": [["Mg", "8a", 0.125, 0.125, 0.125], ["Mg", "16c", 0, 0, 0], ["Mo", "16d", 0.5, 0.5, 0.5], ["Al", "48f", 0.4837, 0.125, 0.125], ["Al", "96g", 0.0588, 0.0588, 0.3238]], "relaxed_in": "r²SCAN", "starting_structure": "a calculated one from the Materials Project"}, "values": {"unscreened_plasma_energy_of_free_electrons_eV": 2.0, "lowest_plasmon_eV": 16.62, "interband_onset_eV": null, "reflectance_percent": {"450 nm": 67, "550 nm": 66, "633 nm": 66, "650 nm": 66}, "permittivity_at_633_nm": {"ε1": -5.5, "ε2": 39}, "dip_in_reflectance": {"wavelength_nm": 520, "reflectance_percent": 65}, "interband_ε2": {"0.5 eV": 109, "0.75 eV": 70, "1 eV": 52, "1.25 eV": 58, "1.5 eV": 51, "2 eV": 38, "3 eV": 24, "5 eV": 6.4}, "plasmonic_quality_−ε1/ε2_at_633_nm": 0.14, "colour_CIELAB": {"L*": 85, "a*": 1, "b*": -1, "C*": 1}, "sunlight_absorbed_by_an_opaque_piece_percent": 33, "daylight_through_a_10_nm_film_percent": 11, "absorption_of_a_small_sphere_in_water_um2_per_um3": {"400 to 700 nm": 8.3, "700 to 1350 nm": 2.7}, "mean_interband_ε2_from_800_to_2500_nm": 64}, "ground_state": {"method": "r²SCAN", "program": "dft", "energy_above_hull_meV_per_atom": 0, "magnetic_order": "none"}, "notes_on_the_results": {"notes": ["The mean ε₁ first rises through zero at 0.24 eV, but with an ε₂ of 229 that is too damped to count as a plasmon. The lowest zero that is sharp, or has little loss, is the plasmon at 16.62 eV.", "The mean ε₂ of the transitions between bands is already over 1 at 0.3 eV, the lowest energy that is looked at, so no onset is given. A clear window, in which it stays under 1 just above the plasmon, is looked for only where the plasmon lies under 5 eV.", "The absorption of a small sphere of it in water has no strong, clear peak between 0.5 and 5 eV, but rises to 49 μm² per μm³ by 5 eV. The sphere's plasmon needs ε₁ near −3.5 and a small ε₂."]}, "run_times": {"this_property": ["r²SCAN single point with independent-particle optics (46 atoms, 5×5×5 k-mesh, 248 empty bands): 29 min on 16 vCPUs (AMD EPYC)."]}}